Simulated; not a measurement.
{"formula": "Ti5Mn4Al", "space_group": "P4/mmm", "property": "relaxed structure and formation energy", "method": {"name": "r²SCAN", "program": "dft", "known_error": "On magnetic metals in our tests, it missed measured formation enthalpies by 0.08 eV per atom and volumes by 2% on average. Its competing phases and elements may have used any of our builds. Put on one zero, their energies agreed within 0.13 meV per atom in nine of ten, but about one magnetic run in fifty ended in another state."}, "notes": ["A learned potential took the relaxation's first steps, and DFT finished it. No distortion of lower symmetry was looked for, except any that an order of spins or orbitals brings, so the crystal may be unstable against one.", "The hull is built from a list of measured and predicted phases of these elements, in the same method. Most of those were relaxed by a learned potential and then loosely by DFT, which in a few left the potential's cell as it was.", "In our tests the cohesive energies of 22 transition metals missed by 0.4 eV per atom on average, and a compound carries its elements' errors in proportion.", "The states at the Fermi level are averaged over about 0.1 eV.", "A label such as Ti1 counts that element's sites, in the structure's order.", "The formation energy is relative to ω-Ti (lower in r²SCAN than its usual form), antiferromagnetic δ-Mn (lower in r²SCAN than its usual form) and fcc Al.", "Our list of phases has no other structure of this formula, so none was compared.", "r²SCAN can give a metal moments that are too large, or that the real one lacks, and can choose the wrong order."], "caution": "Some of these results are doubtful; see the notes after them.", "structure": {"cell": {"a": 3.037, "c": 15.271}, "sites": [["Ti", "1a", 0, 0, 0], ["Ti", "2g", 0, 0, 0.2019], ["Ti", "2g", 0, 0, 0.386], ["Mn", "2h", 0.5, 0.5, 0.098], ["Mn", "2h", 0.5, 0.5, 0.2991], ["Al", "1d", 0.5, 0.5, 0.5]], "relaxed_in": "r²SCAN", "before_relaxation": {"source": "a calculated one from the Alexandria database", "space_group": "P4/mmm", "cell": {"a": 3.023, "c": 15.197}, "sites": [["Ti", "1a", 0, 0, 0], ["Ti", "2g", 0, 0, 0.1951], ["Ti", "2g", 0, 0, 0.3829], ["Mn", "2h", 0.5, 0.5, 0.0973], ["Mn", "2h", 0.5, 0.5, 0.2966], ["Al", "1d", 0.5, 0.5, 0.5]]}}, "values": {"formation_energy_eV_per_atom": -0.199, "energy_above_hull_meV_per_atom": 22, "cohesive_energy_eV_per_atom": 4.19, "band_gap_eV": 0.0, "states_at_fermi_level_per_eV_per_atom": 0.67, "unenhanced_sommerfeld_coefficient_mJ_per_K2_per_mol_of_atoms": 1.57, "density_g_per_cm3": 5.73, "volume_Å3_per_atom": 14.09, "magnetic_order": "ferrimagnetic", "kind_of_order_is_decided_in_this_method": false, "net_moment_μB_per_formula_unit": 2.3, "dimensions_of_bonding": 3, "is_polar": false, "nearest_neighbours_Å": {"Ti–Mn": 2.52, "Ti–Al": 2.77}, "neighbours": {"Ti1": "8 Mn at 2.62 Å and 6 Ti (4 at 3.04 and 2 at 3.08 Å)", "Ti2": "8 Mn (4 at 2.61 and 4 at 2.67 Å) and 6 Ti (1 at 2.81, 4 at 3.04 and 1 at 3.08 Å)", "Ti3": "4 Mn at 2.52 Å, 4 Al at 2.77 Å and 6 Ti (1 at 2.81, 4 at 3.04 and 1 at 3.48 Å)", "Mn1": "8 Ti (4 at 2.62 and 4 at 2.67 Å) and 6 Mn (1 at 2.99, 4 at 3.04 and 1 at 3.07 Å)", "Mn2": "8 Ti (4 at 2.52 and 4 at 2.61 Å), 5 Mn (4 at 3.04 and 1 at 3.07 Å) and 1 Al at 3.07 Å", "Al": "8 Ti at 2.77 Å, 4 Al at 3.04 Å and 2 Mn at 3.07 Å"}, "lowest_mixture_of_other_formulas": [{"formula": "TiMn", "space_group": "Pm-3m", "share_of_atoms": 0.6, "formation_energy_eV_per_atom": -0.124, "structure_is_by_analogy": true}, {"formula": "Ti2MnAl", "space_group": "F-43m", "share_of_atoms": 0.4, "formation_energy_eV_per_atom": -0.368, "structure_is_from": "the Materials Project"}], "energy_above_that_mixture_meV_per_atom": 22}, "notes_on_the_results": {"notes": ["The relaxed crystal is itself among the listed phases, one from Alexandria.", "The magnetic order is undecided, since the lowest states are too close to rank with confidence."]}, "run_times": {"relaxation_and_ground_state": ["The learned potential PET-OMat, first guess at the structure, which DFT may not use (10 atoms): 10 s on 4 vCPUs (AMD EPYC).", "r²SCAN single point, 2 runs (10 atoms, spin-polarised): 24 s (64 k-points) and 57 s (288 k-points, light settings) on 4 vCPUs (AMD EPYC).", "r²SCAN single point, 8 runs (20 atoms, spin-polarised, light settings): from 41 s (200 k-points) to 2.5 min (196 k-points) on 16 vCPUs (AMD EPYC), summing to 11 min.", "r²SCAN relaxation, 2 runs (10 atoms, 288 k-points, spin-polarised): 19 s (7 steps) and 20 s (10 steps) on 16 vCPUs (AMD EPYC).", "r²SCAN relaxation (10 atoms, 288 k-points, 6 steps): 26 s on 4 vCPUs (AMD EPYC).", "r²SCAN single point, 17 runs (10 atoms, light settings): from 9 s (324 k-points) to 40 s (324 k-points, spin-polarised) on 4 vCPUs (AMD EPYC), summing to 7.4 min.", "r²SCAN single point, 17 runs (spin-polarised): from 11 s (20 atoms, 162 k-points, light settings) to 42 s (20 atoms, 200 k-points, light settings) on 16 vCPUs (AMD EPYC), summing to 7.3 min.", "r²SCAN relaxation, 2 runs (20 atoms, 144 k-points, spin-polarised, 7 steps): 2.1 to 2.4 min each on 16 vCPUs (AMD EPYC).", "r²SCAN single point with band energies (10 atoms, 676 k-points, bands at 162 k-points, spin-polarised): 20 s on 16 vCPUs (AMD EPYC).", "Together these used 7.0 vCPU-hours."]}}